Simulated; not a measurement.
{"formula": "CoBe12", "space_group": "I4/mmm", "property": "relaxed structure and formation energy", "method": {"name": "r²SCAN", "program": "dft", "known_error": "On alloys and other crystals with few anions or none in our tests, it missed measured formation enthalpies by 0.05 eV per atom and volumes by 1.5% on average. Its competing phases and elements may have used one too. Put on one zero, their energies agreed within 0.13 meV per atom in nine of ten, but about one magnetic run in fifty ended in another state."}, "notes": ["A learned potential took the relaxation's first steps, and DFT finished it. No distortion of lower symmetry was looked for, except any that an order of spins or orbitals brings, so the crystal may be unstable against one.", "The hull is built from a list of measured and predicted phases of these elements, in the same method. Most of those were relaxed by a learned potential and then loosely by DFT, which in a few left the potential's cell as it was.", "In our tests the cohesive energies of 22 transition metals missed by 0.4 eV per atom on average, and a compound carries its elements' errors in proportion.", "The states at the Fermi level are averaged over about 0.1 eV.", "A label such as Be1 counts that element's sites, in the structure's order.", "The formation energy is relative to ferromagnetic fcc Co (lower in r²SCAN than its usual form) and hcp Be.", "Our list of phases has no other structure of this formula, so none was compared.", "r²SCAN puts the magnetic metals Cr, Fe and Co too low in energy beside many of their compounds, so one that has been made can seem unstable, most of all where that element is among its competing phases. In our tests, the formation energies of CoSb, Co₂P, Zr₂Co, HfCo₂, FeGe, FeSi and Cr₃Si lay about 0.1 to 0.2 eV per atom above measured ones, but those of Pt's alloys with Cr or Fe (CrPt₃, FePt, FePt₃ and Fe₃Pt) lay about as far below."], "values": {"formation_energy_eV_per_atom": -0.012, "energy_above_hull_meV_per_atom": 59, "cohesive_energy_eV_per_atom": 3.88, "band_gap_eV": 0.0, "states_at_fermi_level_per_eV_per_atom": 0.15, "unenhanced_sommerfeld_coefficient_mJ_per_K2_per_mol_of_atoms": 0.36, "density_g_per_cm3": 2.67, "volume_Å3_per_atom": 8.0, "magnetic_order": "none", "dimensions_of_bonding": 3, "is_polar": false, "nearest_neighbours_Å": {"Be–Be": 2.04, "Co–Be": 2.46}, "neighbours": {"Co": "20 Be (4 at 2.46, 8 at 2.54 and 8 at 2.72 Å)", "Be1": "10 Be (2 at 2.04, 4 at 2.07 and 4 at 2.16 Å) and 2 Co at 2.72 Å [icosahedron]", "Be2": "13 Be at 2.16 to 2.57 Å and 1 Co at 2.46 Å", "Be3": "10 Be at 2.07 to 2.33 Å and 2 Co at 2.54 Å [distorted icosahedron]"}, "lowest_mixture_of_other_formulas": [{"formula": "Co2Be11", "space_group": "I-43m", "share_of_atoms": 0.5, "formation_energy_eV_per_atom": -0.141, "structure_is_by_analogy": true}, {"formula": "Be", "share_of_atoms": 0.5}], "energy_above_that_mixture_meV_per_atom": 59}, "measured": ["Measured: density 2.493 g/cm³ (X-ray density)."], "structure": {"cell": {"a": 7.144, "c": 4.075}, "sites": [["Co", "2a", 0, 0, 0], ["Be", "8f", 0.25, 0.25, 0.25], ["Be", "8i", 0.3449, 0, 0], ["Be", "8j", 0.2874, 0.5, 0]], "relaxed_in": "r²SCAN", "before_relaxation": {"source": "a calculated one from the Materials Project", "space_group": "I4/mmm", "cell": {"a": 7.157, "c": 4.082}, "sites": [["Co", "2a", 0, 0, 0], ["Be", "8f", 0.25, 0.25, 0.25], ["Be", "8i", 0.3455, 0, 0], ["Be", "8j", 0.2872, 0.5, 0]]}}, "notes_on_the_results": {"notes": ["The relaxed crystal is itself among the listed phases, one from the Materials Project, and the Materials Project or the COD lists a sample in its space group.", "No lower state came from starting with parallel or opposed spins."]}, "run_times": {"relaxation_and_ground_state": ["r²SCAN single point, 6 runs (13 atoms): from 7 s (360 k-points, light settings) to 18 s (864 k-points) on 4 vCPUs (AMD EPYC), summing to 60 s.", "r²SCAN single point, 3 runs (26 atoms, spin-polarised, light settings): from 6 s (160 k-points) to 11 s (180 k-points) on 16 vCPUs (AMD EPYC), summing to 24 s.", "r²SCAN relaxation (13 atoms, 360 k-points, 6 steps): 5 s on 16 vCPUs (AMD EPYC).", "r²SCAN single point with band energies (13 atoms, 500 k-points, bands at 195 k-points): 6 s on 16 vCPUs (AMD EPYC).", "Together these used 13 vCPU-minutes."]}}